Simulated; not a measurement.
{"formula": "Hf2Co2In", "space_group": "Immm", "property": "magnetocrystalline anisotropy and orbital moments", "method": {"name": "r²SCAN with spin–orbit coupling, in the projected form, by second variation, summed by tetrahedra", "program": "dft", "known_error": "On 20 ferromagnetic metals in our tests, given their measured structures and orders, it had the measured easy direction for 16 and the anisotropy constant within a factor of two for 10, but another order can reverse its sign. r²SCAN has no unique form for spins that can tilt. On 60 random magnets with small cells, in the DFT code but with smearing, older PAW data and coarser k-meshes, the spin–orbit part in its multicollinear form, which we trust less, differed from the projected form's by a median of 21%, and had the other sign for 6. In the projected form, second variation came within 10% of self-consistent runs for 56 of the 58 of those that had both."}, "notes": ["The anisotropy field is 2K/M, the magnetic hardness is √(K/μ₀M²), and the bound on the energy product is for a coercivity as large as that field.", "With so heavy an element, second variation can be a third off a self-consistent result.", "The anisotropy is for 0 K, and includes the dipolar energy. We haven't tested the orbital moments against measurements.", "The remaining notes are on the crystal's structure and ground state.", "r²SCAN puts the magnetic metals Cr, Fe and Co too low in energy beside many of their compounds, so one that has been made can seem unstable, most of all where that element is among its competing phases.", "r²SCAN can give a metal moments that are too large, or that the real one lacks, and can choose the wrong order."], "caution": "The crystal's structure or ground state is in some doubt; see the notes after the results.", "structure": {"cell": {"a": 4.226, "b": 5.327, "c": 7.504}, "sites": [["Hf", "4i", 0, 0, 0.2923], ["Co", "4g", 0, 0.295, 0], ["In", "2b", 0, 0.5, 0.5]], "relaxed_in": "r²SCAN", "starting_structure": "a guess, made by putting other elements into a known structure and scaling its cell"}, "values": {"anisotropy_constant_MJ_per_m3": 1.0, "anisotropy_energy_meV_per_magnetic_atom": 0.26, "easy_axis": "b", "hard_axis": "a", "direction_is_clear_of_the_k_point_error": true, "anisotropy_field_T": 12, "magnetic_hardness_parameter": 5.41, "bound_on_the_energy_product_kJ_per_m3": 9, "spin_magnetisation_T": 0.21, "orbital_moments_μB": {"spins along b": {"Hf": -0.019, "Co": 0.076, "In": 0.0}, "spins along c": {"Hf": -0.017, "Co": 0.069, "In": 0.003}}}, "ground_state": {"method": "r²SCAN", "program": "dft", "energy_above_hull_meV_per_atom": 133, "magnetic_order": "ferromagnetic", "kind_of_order_is_decided_in_this_method": false}, "notes_on_the_results": {"notes": ["Spin–orbit coupling is added to the collinear state by second variation. In r²SCAN the spin moments within atomic spheres are Hf −0.15, Co 1.11 μB.", "The easiest direction is b. Spins along c cost 0.265 meV per magnetic atom more, and along a, the hardest, 0.276. The barrier between the first two is K = 1.00 MJ/m³, to within about 0.02 from the k-points and how they are summed.", "In meV per magnetic atom, the energy along c less that along b is made of +0.243 from spin–orbit coupling in second variation with smearing, +0.011 from removing the smearing and +0.010 from the dipolar fields between the atoms (without a sample's shape). Half the change in each element's spin–orbit energy is Hf +0.078, Co +0.118, In +0.053. That splits what two elements cause together equally between them, and would add up to the first part if second order were exact.", "Orbital moments are means over a site's atoms, projected on orthogonalised (Löwdin) atomic orbitals, in second variation, and positive where parallel to the atom's spin.", "The dipolar part is summed over the spin density of the run without spin–orbit coupling. It leaves out each atom's field on itself, taking an atom to be all the points that lie nearest to it. With touching spheres as the atoms, it would be +0.012 meV per magnetic atom, in place of +0.010.", "In its projected form, r²SCAN sees the spin density only along the direction that is being tested, so a tilt of the spins away from that direction has no exchange field.", "The finest k-mesh has 16,200 points. The directions' energies are summed on it by tetrahedra, which have no smearing but converge more slowly with the k-mesh. The density, the spin and orbital moments and the elements' shares have a Gaussian smearing of 0.1 eV. The PAW data and the cutoff, of 561 eV, are the defaults of the DFT code.", "The remaining notes are on the crystal's structure and ground state.", "Another structure of this formula, one built by analogy with a form of Hf₂Ni₂In, in space group P4/mbm, lies 96 meV per atom below the crystal.", "The magnetic order is undecided, since the lowest states are too close to rank with confidence."]}, "run_times": {"this_property": ["r²SCAN single point (5 atoms, 600 k-points, spin-polarised): 36 s on 4 vCPUs (Intel Xeon).", "NumPy and SciPy, dipolar sum over the spin density: 4 s on 4 vCPUs (Intel Xeon).", "r²SCAN single point with force-theorem magnetic anisotropy, continued from the converged state, 2 runs (5 atoms, 600 k-points, spin-polarised): 6.1 min (4,800-point k-mesh for the non-self-consistent bands) and 14 min (16,200-point k-mesh for the non-self-consistent bands) on 4 vCPUs (Intel Xeon).", "Together these used 83 vCPU-minutes."]}}